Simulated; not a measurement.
{"formula": "MgHfIr2", "space_group": "P4/mmm", "property": "plasma frequency and Fermi velocity", "method": {"name": "r²SCAN", "program": "The DFT code and BoltzTraP2 26.3.1", "known_error": "In our tests on 28 metals, its plasma frequencies missed the measured ones by 13% in the median and were mostly too high, most of all in the magnets Fe and FeSn, at 1.7 and 2.6 times the measured."}, "notes": ["BoltzTraP2 interpolated the bands from 1848 irreducible k-points. The sums over the Fermi surface are at 300 K, without spin–orbit coupling. The plasma frequency is Drude's, unscreened. All electrons are taken to have one mean free path λ, which isn't calculated. Correlations that make electrons heavier are left out."], "values": {"plasma_frequency_eV": 2.88, "rms_fermi_velocity_1e5_m_per_s": 7.02, "resistivity_times_mean_free_path_1e-16_ohm_m2": 44.6, "lowest_plasma_frequency_eV": 2.37, "highest_plasma_frequency_eV": 3.68, "resistivity_times_mean_free_path_along_best_axis_1e-16_ohm_m2": 27.5, "resistivity_times_mean_free_path_along_worst_axis_1e-16_ohm_m2": 64.5}, "structure": {"cell": {"a": 4.41, "c": 3.288}, "sites": [["Mg", "1a", 0, 0, 0], ["Hf", "1c", 0.5, 0.5, 0], ["Ir", "2e", 0, 0.5, 0.5]], "relaxed_in": "r²SCAN", "starting_structure": "a calculated one from the Open Quantum Materials Database"}, "ground_state": {"method": "r²SCAN", "program": "dft", "energy_above_hull_meV_per_atom": 43, "magnetic_order": "none"}, "notes_on_the_results": {"notes": ["The plasma frequency is 2.37 eV in the ab plane and 3.68 along c, with a root mean square of 2.88. On their own k-mesh, these sums have 0.10 states per eV and atom at the Fermi level.", "The resistivity times λ is 64.5 × 10⁻¹⁶ Ω m² in the ab plane and 27.5 along c, with a harmonic mean of 44.6.", "The remaining notes are on the crystal's structure and ground state.", "The crystal lies 43 meV per atom above another structure of this formula, one from the Materials Project in space group Fm-3m."]}, "run_times": {"this_property": ["r²SCAN single point with band energies, 6 runs (4 atoms, 686 k-points): from 18 s (bands at 120 k-points) to 29 s (bands at 720 k-points) on 4 vCPUs (Intel Xeon), summing to 2.3 min.", "r²SCAN single point with band energies (4 atoms, 686 k-points, bands at 1,848 k-points): 8 s on 16 vCPUs (AMD EPYC).", "BoltzTraP2, band interpolation and Boltzmann transport, 4 runs (4 atoms, 6 bands): from 8 s (294 irreducible k-points) to 27 s (1,848 irreducible k-points) on 4 vCPUs (AMD EPYC), summing to 56 s.", "Together these used 15 vCPU-minutes."]}}